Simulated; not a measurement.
{"series": "Loss of a proton from Sr(II) with 1 × 1-hydroxyethane-1,1-diphosphonate, at a net charge of q", "what_changes": "the net charge q, by protons", "about": "These values are gathered from the members' own records, and the series may have further members that aren't given here. A pair of members is compared in the methods that have both. The methods disagree on it if two put it in opposite orders, each by more than any stated margin, and it's otherwise too close to tell if one is within that margin. Signs are counted likewise. A percentage is null where the mean size is within the margin. Agreement between methods doesn't show that they're right.", "quantities": [{"quantity": "pKa, with 12 outer waters", "methods_and_checks": ["Single points in def2-TZVPD and SMD water, with any CCSD(T) in a local approximation (DLPNO) and near its basis limit, on B3LYP-D4's structures and vibrations of the lowest forms that a learned potential proposed, at 25 °C. Any CCSD(T) has ωB97M-V's outer waters. All methods share their arrangements, which scatter by about 6 kJ/mol a solute, so small differences between members may be chance. Against 183 pKa values of complexes and oxoacids that were measured, or follow from measured constants, ωB97M-V's values with 12 outer waters were 1.6 powers of ten off on average (26% of their mean size), with a mean error of −0.3. The other methods' average misses were: PBE0-D3(BJ) 2.2, r²SCAN-D4 2.6, CCSD(T) 2.1 (on 81). Between like-charged cases that differ only in the ion or the ligand, the 1548 changes were off by 55% of their measured mean size, and 90% of the 1221 of a power of ten or more had the right sign. Within one oxidation state, the 563 changes were off by 80% of their measured mean size, and 85% of the 362 of a power of ten or more had the right sign. The check of ωB97M-V, whose marks were 2 powers of ten, 50% and 85%, was missed. "], "members": [{"member": "q = +1", "note": "[Sr(C₂H₇O₇P₂)(H₂O)₆]⁺ ⇌ [Sr(C₂H₆O₇P₂)(H₂O)₅] + H₂O + H⁺.", "ωB97M-V": 2.1, "PBE0-D3(BJ)": 1.0, "r²SCAN-D4": 1.8}, {"member": "q = 0", "note": "[Sr(C₂H₆O₇P₂)(H₂O)₅] + 2 H₂O ⇌ [Sr(C₂H₅O₇P₂)(H₂O)₇]⁻ + H⁺.", "ωB97M-V": 8.0, "PBE0-D3(BJ)": 7.9, "r²SCAN-D4": 6.5}, {"member": "q = −1", "note": "[Sr(C₂H₅O₇P₂)(H₂O)₇]⁻ ⇌ [Sr(C₂H₄O₇P₂)(H₂O)₅]²⁻ + 2 H₂O + H⁺.", "ωB97M-V": 3.6, "PBE0-D3(BJ)": 2.5, "r²SCAN-D4": 1.7}], "agreement": {"margin": 0.5, "all methods": {"on_each_member's_sign": {"agree": 3, "disagree": 0}, "on_each_pair's_order": {"agree": 2, "disagree": 0, "too_close_to_tell": 1}}, "PBE0-D3(BJ) against ωB97M-V": {"on_each_member's_sign": {"agree": 3, "disagree": 0}, "on_each_pair's_order": {"agree": 3, "disagree": 0}, "mean_difference": -0.767, "mean_absolute_difference_as_percent_of_the_mean_size": 16.8, "mean_absolute_difference_in_changes_between_members_as_percent_of_their_mean_size": 16.9}, "r²SCAN-D4 against ωB97M-V": {"on_each_member's_sign": {"agree": 3, "disagree": 0}, "on_each_pair's_order": {"agree": 2, "disagree": 0, "too_close_to_tell": 1}, "mean_difference": -1.23, "mean_absolute_difference_as_percent_of_the_mean_size": 27.0, "mean_absolute_difference_in_changes_between_members_as_percent_of_their_mean_size": 27.1}}}, {"quantity": "pKa, with no outer waters", "methods_and_checks": ["Single points in def2-TZVPD and SMD water, with any CCSD(T) in a local approximation (DLPNO) and near its basis limit, on B3LYP-D4's structures and vibrations of the lowest forms that a learned potential proposed, at 25 °C. Each species' form was chosen by ωB97M-V, allowing for outer waters, and so needn't be its lowest without them, or in another method. Against 184 pKa values of complexes and oxoacids that were measured, or follow from measured constants, ωB97M-V's values with no outer waters were 3.7 powers of ten off on average (61% of their mean size), with a mean error of −1.6. The other methods' average misses were: PBE0-D3(BJ) 3.7, r²SCAN-D4 3.6, LC-ωPBE-D3(BJ) 3.8, CCSD(T) 4.3 (on 98). Between like-charged cases that differ only in the ion or the ligand, the 1583 changes were off by 91% of their measured mean size, and 87% of the 1256 of a power of ten or more had the right sign. Within one oxidation state, the 564 changes were off by 118% of their measured mean size, and 85% of the 363 of a power of ten or more had the right sign. The check of ωB97M-V, whose marks were 2 powers of ten, 50% and 85%, was missed. "], "members": [{"member": "q = +1", "note": "[Sr(C₂H₇O₇P₂)(H₂O)₇]⁺ ⇌ [Sr(C₂H₆O₇P₂)(H₂O)₅] + 2 H₂O + H⁺.", "ωB97M-V": -5.6, "PBE0-D3(BJ)": -3.0, "r²SCAN-D4": -3.5, "LC-ωPBE-D3(BJ)": -4.4}, {"member": "q = 0", "note": "[Sr(C₂H₆O₇P₂)(H₂O)₅] + 2 H₂O ⇌ [Sr(C₂H₅O₇P₂)(H₂O)₇]⁻ + H⁺.", "ωB97M-V": 10.6, "PBE0-D3(BJ)": 11.4, "r²SCAN-D4": 9.6, "LC-ωPBE-D3(BJ)": 13.6}, {"member": "q = −1", "note": "[Sr(C₂H₅O₇P₂)(H₂O)₇]⁻ ⇌ [Sr(C₂H₄O₇P₂)(H₂O)₅]²⁻ + 2 H₂O + H⁺.", "ωB97M-V": 9.4, "PBE0-D3(BJ)": 14.2, "r²SCAN-D4": 13.1, "LC-ωPBE-D3(BJ)": 11.8}], "agreement": {"margin": 0.5, "all methods": {"on_each_member's_sign": {"agree": 3, "disagree": 0}, "on_each_pair's_order": {"agree": 2, "disagree": 1}}, "PBE0-D3(BJ) against ωB97M-V": {"on_each_member's_sign": {"agree": 3, "disagree": 0}, "on_each_pair's_order": {"agree": 2, "disagree": 1}, "mean_difference": 2.73, "mean_absolute_difference_as_percent_of_the_mean_size": 32.0, "mean_absolute_difference_in_changes_between_members_as_percent_of_their_mean_size": 24.7}, "r²SCAN-D4 against ωB97M-V": {"on_each_member's_sign": {"agree": 3, "disagree": 0}, "on_each_pair's_order": {"agree": 2, "disagree": 1}, "mean_difference": 1.6, "mean_absolute_difference_as_percent_of_the_mean_size": 26.6, "mean_absolute_difference_in_changes_between_members_as_percent_of_their_mean_size": 29.0}, "LC-ωPBE-D3(BJ) against ωB97M-V": {"on_each_member's_sign": {"agree": 3, "disagree": 0}, "on_each_pair's_order": {"agree": 3, "disagree": 0}, "mean_difference": 2.2, "mean_absolute_difference_as_percent_of_the_mean_size": 25.8, "mean_absolute_difference_in_changes_between_members_as_percent_of_their_mean_size": 11.1}}}]}